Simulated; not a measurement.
{"formula": "CuZn3InS5", "space_group": "P1", "property": "surface energy and band edges", "of": {"face": "(0 2 -1)", "terminations": ["CuZn3InS5, with S at 0.98 Å beneath it as cut", "CuZn3InS4, with S at 0.14 Å beneath it as cut"]}, "method": {"name": "r²SCAN on a slab, with HSE06 for the band edges that are marked so", "program": "dft", "known_error": "In our tests on ten faces, ionisation energies were on average 0.4 eV off in HSE06 and 0.8 in r²SCAN, and up to 1.1 and 1.7 too low (MgO), and seven faces' affinities 0.3 and 0.4 eV off on average, and up to 0.9 and 1.2; the surface energy is untested."}, "notes": ["The band edges are the crystal's own, and leave out the face's states in the gap, which either side may hold.", "The slab's two sides differ, so its energy and stress are their means, and any pair of numbers is in the order of the terminations.", "The slab is bare and stoichiometric. A learned potential (PET-OMat) chose its cut and starting positions, from which r²SCAN relaxed it, with its middle held. A reconstruction may have been missed.", "The remaining notes are on the crystal's structure and ground state.", "r²SCAN puts Cu's and Ag's filled d levels too high, so such a compound's gap is typically 0.6 to 1.1 eV too narrow, and can close."], "structure": {"cell": {"a": 6.321, "b": 6.658, "c": 10.172, "alpha": 109.11, "beta": 90.02, "gamma": 89.97}, "sites": [["Cu", "1a", 0, 0, 0], ["Cu", "1a", 0.4993, 0.8712, 0.3973], ["Zn", "1a", 0.0033, 0.2028, 0.4015], ["Zn", "1a", 0.4972, 0.265, 0.2067], ["Zn", "1a", 0.496, 0.4629, 0.5892], ["Zn", "1a", 0.4987, 0.6697, 0.0017], ["Zn", "1a", 0.9903, 0.4022, 0.7944], ["Zn", "1a", 0.9972, 0.7995, 0.598], ["In", "1a", 0.499, 0.0616, 0.7994], ["In", "1a", 0.9978, 0.5984, 0.1997], ["S", "1a", 0.3627, 0.9988, 0.0099], ["S", "1a", 0.3657, 0.4143, 0.7971], ["S", "1a", 0.3674, 0.7907, 0.5868], ["S", "1a", 0.3694, 0.1957, 0.3999], ["S", "1a", 0.3907, 0.6001, 0.2006], ["S", "1a", 0.8624, 0.88, 0.4077], ["S", "1a", 0.8675, 0.2478, 0.1984], ["S", "1a", 0.8677, 0.6714, 0.9895], ["S", "1a", 0.8672, 0.4698, 0.5974], ["S", "1a", 0.8913, 0.0678, 0.8014]], "relaxed_in": "r²SCAN", "starting_structure": "a calculated one from the Materials Project", "slab": {"atoms": 120, "thickness_A": 20.0, "surface_cell": {"a": 6.32, "b": 19.22, "gamma": 90.0}}}, "values": {"mean_surface_energy_J_per_m2": 0.49, "ionisation_energy_eV": [5.41, 5.51], "electron_affinity_eV": [4.1, 4.2], "ionisation_energy_hse06_eV": [6.06, 6.16], "electron_affinity_hse06_eV": [3.88, 3.98], "filled_surface_states_above_valence_top_eV": 0.21, "mean_tensile_surface_stress_averaged_over_directions_N_per_m": 0.1, "outer_atoms_move_out_from_slab_middle_A": [{"S": {"least": 0.07, "greatest": 0.2}, "In": -0.65, "Cu": -0.55, "Zn": -0.54}, {"In": -0.46, "Zn": -0.54, "S": 0.12, "Cu": -0.59}]}, "ground_state": {"method": "r²SCAN", "program": "dft", "energy_above_hull_meV_per_atom": 11, "magnetic_order": "none"}, "notes_on_the_results": {"notes": ["The cut breaks 4.9 Zn–S (2.33 to 2.35 Å), 1.6 Cu–S (2.30 to 2.31 Å) and 1.6 In–S (2.47 to 2.50 Å) bonds per nm², for the two new faces together."]}, "run_times": {"this_property": ["The learned potential PET-OMat, first guess at the structure, which DFT may not use (20 atoms): 6 s on 4 vCPUs (AMD EPYC).", "The learned potential PET-OMat, screening and relaxations of candidate slabs, 6 runs (at most 128 atoms): from 62 s (1 face) to 9.1 min (19 faces) on 16 vCPUs (AMD EPYC), summing to 19 min.", "r²SCAN single point, 32 runs: from 17 s (20 atoms, 48 k-points) to 15 min (100 atoms, 36 k-points, cell with vacuum) on 16 vCPUs (Intel Xeon), summing to 1.8 h.", "r²SCAN single point, 2 runs (20 atoms, 32 k-points): 30 to 31 s each on 4 vCPUs (Intel Xeon 6975P-C).", "r²SCAN single point (20 atoms, 120 k-points): 34 s on 16 vCPUs (Intel Xeon).", "r²SCAN relaxation in a fixed cell, 5 runs (cell with vacuum): from 47 s (80 atoms, 3 k-points, 4 steps) to 5.0 min (100 atoms, 18 k-points, 4 steps) on 16 vCPUs (Intel Xeon), summing to 13 min.", "HSE06 single point (20 atoms, 36 k-points): 39 s on 32 vCPUs (AMD EPYC).", "r²SCAN single point with band energies, 2 runs: 13 s (20 atoms, 36 k-points, bands at 1 k-point) and 5.5 min (120 atoms, 8 k-points, bands at 11 k-points, cell with vacuum) on 16 vCPUs (Intel Xeon).", "r²SCAN single point with band energies (20 atoms, 24 k-points, bands at 1 k-point): 32 s on 4 vCPUs (Intel Xeon).", "HSE06 single point, 2 runs (cell with vacuum): 3.2 min (80 atoms, 2 k-points) and 15 min (60 atoms, 8 k-points) on 16 vCPUs (Intel Xeon).", "Together these used 44 vCPU-hours.", "These runs were for 11 cuts of its faces together."]}}